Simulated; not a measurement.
{"formula": "ZnAlSbTe", "space_group": "R3m", "property": "point defect", "of": {"defect": "F on Te's site"}, "method": {"name": "r²SCAN+rVV10 supercell at one k-point, searched from several starting structures in PBEsol, corrected for its size, and set against HSE06's band edges", "program": "VASP 6.6.1, with our DFT code for the band edges and the permittivity, and pydefect 0.10.1 for the correction", "known_error": "Twenty donors' levels were 0.15 eV from measured ones on average, but the seven deeper than 0.1 eV were 0.4 off and the worst 1.4; formation energies were 0.5 eV off for Schottky and Frenkel pairs, nearly all in halides, and a like calculation of neutral oxygen vacancies was 0.8 eV off."}, "notes": ["Charges from +1 to −3 were calculated, in a supercell of 48 atoms whose images lie 11.5 Å apart. There, at one mean-value k-point, away from Γ, VASP relaxed 20 defect structures with PBEsol, and then, with r²SCAN+rVV10, the best at each charge that the defect held. A relaxation stops, often at its first step in the second functional, once it is predicted to gain under 4 meV more in the first or 8 meV in the second, and that gain is counted. One that runs out of steps may have up to 50 meV left. The size correction (after Kumagai and Oba) uses a static permittivity of 11.0 to 11.2 by axis.", "F₂ is taken as no richer than at 1000 K and 1 bar, and all else is at 0 K.", "The remaining notes are on the crystal's structure and ground state.", "The gap in r²SCAN+rVV10 is typically 20 to 30% too narrow, by our tests.", "With spin–orbit coupling a gap in r²SCAN+rVV10 is usually too narrow, so it needn't be nearer the real one than the gap without."], "caution": "Some of these results are doubtful; see the notes after them.", "structure": {"cell": {"a": 4.33, "c": 21.197}, "sites": [["Zn", "3a", 0, 0, 0], ["Al", "3a", 0, 0, 0.4969], ["Sb", "3a", 0, 0, 0.1229], ["Te", "3a", 0, 0, 0.6225]], "relaxed_in": "r²SCAN+rVV10", "starting_structure": "a calculated one from the Alexandria database"}, "values": {"host_band_gap_eV": 2.05, "stable_charges": [1, -1, -3], "transition_levels": [{"charges": "+1/-1", "above_valence_band_eV": 1.05, "below_conduction_band_eV": 1.0}, {"charges": "-1/-3", "above_valence_band_eV": 1.84, "below_conduction_band_eV": 0.21}], "formation_energy_with_fermi_level_at_valence_band_top_eV": {"+1": 1.53, "0": 3.14, "-1": 3.62, "-2": 5.57, "-3": 7.3}, "formation_energy_with_fermi_level_in_mid_gap_eV": 2.55, "growth_for_these_energies": {"favours_the_defect": "most", "chemical_potentials_from_elements_at_0_K_eV": {"F": -5.09, "Te": -1.07}, "in_equilibrium_with": ["the phases into which the crystal would decompose, in its place", "elemental Zn", "solid AlSb from the Materials Project", "solid ZnTe from the Materials Project", "solid AlF₃ from the Materials Project", "solid ZnSb from the Materials Project"]}, "capture_of_a_carrier": {"charge_before": -3, "captures": "hole", "zero_phonon_line_eV": 1.73, "relaxation_energy_eV": 0.24, "mean_phonon_energy_meV": 24, "huang_rhys_factor": 10.2, "classical_barrier_to_nonradiative_capture_eV": 2.27, "emission_peak_if_radiative_eV": 1.49, "emission_width_at_300_K_eV": 0.27}}, "ground_state": {"method": "r²SCAN+rVV10", "program": "our DFT code", "energy_above_hull_meV_per_atom": 9, "magnetic_order": "none"}, "notes_on_the_results": {"notes": ["Aligned by the mean electrostatic potential, HSE06's valence-band top lies 0.22 eV below r²SCAN+rVV10's, and its conduction-band bottom 0.21 eV above r²SCAN+rVV10's, whose gap is 1.63 eV with the supercell's settings. These values leave out spin–orbit coupling, which narrows the ground state's gap by 0.22 eV. Unless it is said below, a deep level stays put while those edges move, so its depth changes by that edge's shift.", "The level (+1/−1) takes more than one electron at once (negative U), and there the charge 0 lies 0.57 eV higher. The level (−1/−3) takes more than one electron at once (negative U), and there the charge −2 lies 0.11 eV higher.", "At a charge of +1, it has 1 Al at 1.71 Å, where Te had 1 Al at 2.66 Å and 3 Zn at 2.67 Å (of which 3 Zn are now 3.21 to 3.64 Å away), and lies 0.8 Å off the site. At a charge of −1, it has 1 Al at 1.76 Å and 1 Zn at 2.26 Å, where Te had 1 Al at 2.66 Å and 3 Zn at 2.67 Å (of which 2 Zn are now 3.19 to 3.23 Å away), and lies 1.3 Å off the site, and 2 Zn atoms have moved 0.9 to 1.0 Å off their sites. At a charge of −3, it has 1 Al at 1.79 Å and 1 Zn at 2.02 Å, where Te had 1 Al at 2.66 Å and 3 Zn at 2.67 Å (of which 2 Zn are now 3.25 Å away), and lies 1.6 Å off the site, and one Al atom has moved 1.5 Å towards the defect's site.", "These energies put the crystal 9 meV per atom above its competing phases of other formulas, which is within the functional's error, so it is taken as level with them, which narrows the chemical potentials' range or fixes them.", "At a charge of −3 the defect can capture a hole from the valence-band top, which frees 1.73 eV. The atoms then move, by 4.5 amu^½ Å in mass-weighted distance, and give 0.24 eV to phonons, so the emission peaks at 1.49 eV. Of that relaxation, 0.03 eV is the correction for the cell's size, mostly for the ions' polarisation beyond it. The motion and its forces are only those within the cell. By the forces that set off that motion, the phonons' mean energy is 24 meV, and so the Huang–Rhys factor is 10. That makes the band 0.18 eV wide at half its height in the cold, and 0.27 eV at 300 K. The two states' parabolas cross 2.3 eV up, which is the classical barrier to capture without light. Any error in HSE06's gap passes into these energies. This capture is at the level (−2/−3), 1.73 eV above the valence-band top and 0.32 eV below the conduction-band bottom. That isn't among the levels above, since the state at a charge of −2 misses being stable by 0.11 eV where it comes nearest. In that state, with one unpaired electron and 49% of the atoms' spin on two Zn, it has 1 Al at 1.79 Å and 1 Zn at 2.05 Å, where Te had 1 Al at 2.66 Å and 3 Zn at 2.67 Å (of which 2 Zn are now 3.21 Å away), and lies 1.6 Å off the site, and one Al atom has moved 1.1 Å towards the defect's site. Stiff modes rule the phonons' mean energy, so the Huang–Rhys factor is a lower bound. In our tests in GaN, this method's emission peaks were 0.15 to 0.9 eV too low.", "That near the conduction-band bottom, and at so high a charge, (−1/−3) may not lie in the gap at all, given the error of the correction for the cell's size.", "The size correction reaches 1.9 eV, so the energy at a charge of −3 is less sure. Only the nearest neighbours are listed, so longer bonds may be left out."]}, "run_times": {"this_property": ["Our DFT code, r²SCAN single point, 2 runs (4 atoms): 4 s (108 k-points) and 7 s (392 k-points) on 4 vCPUs (Intel Xeon 6975P-C).", "Our DFT code, r²SCAN single point with band energies, 3 runs (4 atoms): from 6 s (196 k-points, bands at 4 k-points) to 7 s (108 k-points, bands at 9 k-points) on 4 vCPUs, summing to 20 s.", "Our DFT code, HSE06 single point (4 atoms, 108 k-points): 27 s on 16 vCPUs (AMD EPYC).", "Our DFT code, r²SCAN DFPT Γ-point phonons, permittivity and Born charges with their ground state (4 atoms, 196 k-points, further k-points of its own for the field's response): 30 s on 16 vCPUs (AMD EPYC).", "pydefect, finite-size charge corrections, 23 runs: 2 to 3 s each on 4 vCPUs (AMD EPYC), summing to 50 s.", "Its runs, timed or not, include those on the perfect crystal, and any on an element, but not those behind its hull of competing phases."]}}